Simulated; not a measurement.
{"formula": "PbGdAgTe3", "space_group": "P2_1/m", "property": "relaxed structure and formation energy", "method": {"name": "r²SCAN+rVV10", "program": "dft"}, "notes": ["The values with spin–orbit coupling rest on a further run, with no atom moved and the spins started along c. All the others leave it out. In our tests on four compounds of Pb, formation energies lay 0.12 eV per atom below measured enthalpies on average without the coupling, and 0.03 below with it.", "The hull is built from a list of measured and predicted phases of these elements, in the same method. Most of those were relaxed by a learned potential and then loosely by DFT, which in a few left the potential's cell as it was.", "In our tests the cohesive energies of 22 transition metals missed by 0.4 eV per atom on average, and a compound carries its elements' errors in proportion.", "Without spin–orbit coupling, which lowers free atoms of Tl, Pb, Bi and Po, the cohesive energy is too high.", "A label such as Te1 counts that element's sites, in the structure's order.", "Our list of phases has no other structure of this formula, so none was compared.", "Its gap is called direct or indirect in the zone of the magnetic cell, which is twice as large as the crystal's primitive cell and folds its bands.", "Without spin–orbit coupling, a narrow gap in r²SCAN+rVV10 of a compound of Sb, Te, Hg or Tl can be too wide as well as too narrow.", "With spin–orbit coupling a gap in r²SCAN+rVV10 is usually too narrow, so it needn't be nearer the real one than the gap without.", "r²SCAN+rVV10 can choose the wrong magnetic order, or give one to a crystal that really has none."], "caution": "Some of these results are doubtful; see the notes after them.", "values": {"formation_energy_eV_per_atom": -0.852, "energy_above_hull_meV_per_atom": 18, "cohesive_energy_eV_per_atom": 3.86, "band_gap_eV": 1.2, "gap_is_direct": false, "least_direct_gap_eV": 1.29, "density_g_per_cm3": 7.63, "volume_Å3_per_atom": 31.0, "magnetic_order": "antiferromagnetic", "kind_of_order_is_decided_in_this_method": true, "net_moment_μB_per_formula_unit": 0.0, "formation_energy_with_spin_orbit_eV_per_atom": -0.813, "band_gap_with_spin_orbit_eV": 0.86, "dimensions_of_bonding": 3, "is_polar": false, "nearest_neighbours_Å": {"Ag–Te": 2.82, "Gd–Te": 3.07, "Pb–Te": 3.29}, "neighbours": {"Ag": "4 Te (1 at 2.82, 2 at 2.89 and 1 at 2.94 Å), 2 Ag at 2.88 Å, 2 Gd at 3.57 Å and 1 Pb at 3.67 Å", "Pb": "7 Te at 3.29 to 3.67 Å and 1 Ag at 3.67 Å", "Gd": "6 Te (1 at 3.07, 4 at 3.09 and 1 at 3.14 Å) and 2 Ag at 3.57 Å [GdTe₆ octahedron, angles 85 to 100°]", "Te1": "1 Ag at 2.82 Å, 2 Gd at 3.09 Å and 3 Pb (2 at 3.33 and 1 at 3.67 Å)", "Te2": "3 Gd (2 at 3.09 and 1 at 3.14 Å) and 2 Pb at 3.29 Å", "Te3": "3 Ag (2 at 2.89 and 1 at 2.94 Å), 1 Gd at 3.07 Å and 2 Pb at 3.32 Å"}, "lowest_mixture_of_other_formulas": [{"formula": "Gd2Te3", "space_group": "Pnma", "share_of_atoms": 0.417, "formation_energy_eV_per_atom": -1.648, "structure_is_from": "the Materials Project"}, {"formula": "PbTe", "space_group": "Fm-3m", "share_of_atoms": 0.333, "formation_energy_eV_per_atom": -0.489, "structure_is_from": "the Materials Project"}, {"formula": "Ag2Te", "space_group": "P2_1/c", "share_of_atoms": 0.25, "formation_energy_eV_per_atom": -0.081, "structure_is_from": "the Materials Project"}], "energy_above_that_mixture_meV_per_atom": 18}, "structure": {"cell": {"a": 8.869, "b": 4.362, "c": 9.918, "beta": 104.13}, "sites": [["Ag", "2e", 0.0808, 0.25, 0.082], ["Pb", "2e", 0.1947, 0.25, 0.7503], ["Gd", "2e", 0.6779, 0.25, 0.6717], ["Te", "2e", 0.0897, 0.25, 0.3684], ["Te", "2e", 0.5737, 0.25, 0.3455], ["Te", "2e", 0.7397, 0.25, 0.99]], "relaxed_in": "r²SCAN+rVV10", "before_relaxation": {"source": "a calculated one from the Open Quantum Materials Database", "space_group": "P2_1/m", "cell": {"a": 8.378, "b": 4.367, "c": 10.736, "beta": 106.35}, "sites": [["Ag", "2e", 0.0848, 0.25, 0.0903], ["Pb", "2e", 0.2601, 0.25, 0.7976], ["Gd", "2e", 0.6976, 0.25, 0.6691], ["Te", "2e", 0.0462, 0.25, 0.3424], ["Te", "2e", 0.5779, 0.25, 0.3648], ["Te", "2e", 0.7137, 0.25, 0.9624]]}}, "notes_on_the_results": {"notes": ["DFT reaches this structure both by itself and after a learned potential has taken the relaxation's first steps. No distortion of lower symmetry was looked for, except any that an order of spins or orbitals brings, so the crystal may be unstable against one.", "The crystal's relaxation moved far from the starting structure.", "Through its 4 Te, Ag shares edges with 2 Ag, 3 Pb and 2 Gd, and corners with 2 Ag (Ag–Te–Ag 98°), 3 Pb and 1 Gd. Through its 7 Te, Pb shares faces with 2 Pb, edges with 3 Ag, 2 Pb and 4 Gd, and corners with 3 Ag and 6 Gd. Through its 6 Te, Gd shares edges with 2 Ag, 4 Pb and 4 Gd, and corners with 1 Ag and 6 Pb.", "The formation energy is relative to fcc Ag, fcc Pb, ferromagnetic hcp Gd and trigonal Te.", "Its band edges weren't searched for again with spin–orbit coupling, so its gap with that may be too wide."], "on_the_method": {"known_error": "On compounds with a large volume per atom in our tests, it missed measured formation enthalpies by 0.06 eV per atom and volumes by 1.7% on average. Its competing phases and elements may have used any of our builds. Put on one zero, their energies agreed within 0.13 meV per atom in nine of ten, but about one magnetic run in fifty ended in another state."}}, "run_times": {"relaxation_and_ground_state": ["The learned potential PET-OMat, first guess at the structure, which DFT may not use (12 atoms): 10 s on 4 vCPUs (Intel Xeon).", "r²SCAN+rVV10 single point, 8 runs (12 atoms, spin-polarised): from 10 s (18 k-points, light settings) to 42 s (30 k-points) on 4 vCPUs (Intel Xeon), summing to 3.7 min.", "r²SCAN+rVV10 single point, 13 runs (spin-polarised, light settings): from 11 s (12 atoms, 96 k-points) to 44 s (24 atoms, 48 k-points) on 16 vCPUs, summing to 4.6 min.", "r²SCAN+rVV10 relaxation, 8 runs (spin-polarised): from 13 s (12 atoms, 18 k-points, 2 steps) to 51 s (24 atoms, 60 k-points, 2 steps) on 16 vCPUs (Intel Xeon), summing to 4.4 min.", "r²SCAN+rVV10 single point with band energies, 4 runs (24 atoms, spin-polarised): from 30 s (15 k-points, bands at 14 k-points) to 2.1 min (60 k-points, bands at 46 k-points) on 16 vCPUs (Intel Xeon), summing to 5.7 min.", "r²SCAN+rVV10+SOC single point with band energies (24 atoms, 15 k-points, bands at 14 k-points): 3.1 min on 16 vCPUs (Intel Xeon).", "Together these used 5.0 vCPU-hours."]}}